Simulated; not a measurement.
{"formula": "Ca2AlSbO6", "space_group": "P2_1/c", "property": "Mössbauer parameters", "of": {"nucleus": "121Sb"}, "method": {"name": "r²SCAN", "program": "dft", "known_error": "In our tests its isomer shifts missed 16 measured ones by 0.5 mm/s on average, and its quadrupole couplings missed 83 measured ones of various elements, three of them Sb's, by 10% in the median."}, "notes": ["The parameters are for atoms at rest. Velocities are for the γ ray of 37.13 keV. The coupling is eQVzz, for the ground level's tabulated quadrupole moment Q of −543 mb (Stone, IAEA, INDC(NDS)-0833, 2021).", "The isomer shift is against InSb, from the density at the nucleus by a straight line that is fitted to the measured shifts of 16 sites. In our tests that line put InSb itself at +0.47 mm/s, and not at zero. How well it ranks similar crystals hasn't been tested.", "Spin–orbit coupling is left out, which can move the gradients at and beside Sb. In our tests it moved some heavy elements' by next to nothing, and Bi's in Bi₂Se₃ by over half.", "Where the asymmetry is near 1, the signs and Vzz's axis say little.", "The remaining notes are on the crystal's structure and ground state.", "The gap in r²SCAN is typically 20 to 30% too narrow, by our tests."], "structure": {"cell": {"a": 5.354, "b": 5.417, "c": 9.285, "beta": 125.07}, "sites": [["Ca", "4e", 0.2407, 0.0394, 0.7493], ["Al", "2a", 0, 0, 0], ["Sb", "2d", 0.5, 0, 0.5], ["O", "4e", 0.1662, 0.2148, 0.4601], ["O", "4e", 0.2464, 0.7075, 0.4603], ["O", "4e", 0.322, 0.0185, 0.2457]], "relaxed_in": "r²SCAN", "starting_structure": "a calculated one from the Alexandria database"}, "values": {"sites": {"Sb": {"isomer_shift_mm_per_s": 8.79, "quadrupole_coupling_mm_per_s": 0.44, "Vzz_1e21_V_per_m2": 1.01, "asymmetry": 0.99}}}, "ground_state": {"method": "r²SCAN", "program": "dft", "energy_above_hull_meV_per_atom": 0, "magnetic_order": "none"}, "notes_on_the_results": {"notes": ["At Sb the asymmetry is so near 1 that the quadrupole coupling and Vzz have no sign.", "By Löwdin's projections, Sb's valence shell holds 0.92 s and 1.80 p electrons, of which the p orbital along the axis of Vzz holds 0.60 electrons, and the two across it 0.60 each on average. These counts move charge from anions to cations, so they compare only between sites with like neighbours, and to about 0.03 electron. In our tests an imbalance of under 0.2 electron followed the gradient poorly. In a few test crystals an s electron was worth about −19 mm/s of shift, and a p electron +1."]}, "run_times": {"this_property": ["r²SCAN single point with electric field gradients (20 atoms, 200 k-points): 7 s on 16 vCPUs (AMD EPYC).", "r²SCAN single point (20 atoms, 200 k-points): 11 s on 16 vCPUs (AMD EPYC).", "Together these used 4.8 vCPU-minutes."]}}